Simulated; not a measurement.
{"material": "amorphous Ge₃₅Se₃₆Te₂₉", "family": "infrared chalcogenide glasses", "design": {"base": "Se", "second": "Te", "second_percent": 29, "third": "Ge", "third_percent": 35, "fourth": null, "fourth_percent": 0}, "nominal_atomic_percent": {"Ge": 35.0, "Se": 36.0, "Te": 29.0}, "method": "One cell of this glass, which learned potentials quenched from the melt and DFT then relaxed. One cell's values scatter about the glass's. The melts were cooled under a load, which was chosen to bring six trial glasses near their measured densities. So fast a quench leaves more disorder than a real glass has, and the composition may really crystallise or unmix. VASP then calculated the cells in r²SCAN+rVV10 at one k-point, without spin. A cell counts as relaxed if no force is over 0.15 eV/Å. A learned potential proposes how the ions follow a strain or a field, and directions in which it slides are pinned. That can leave one cell's modulus a fifth too high. The moduli are Voigt's averages, an upper bound. Neighbours are counted within 0.4 Å of the sum of their covalent radii but not across four-membered rings, and their means are over the atoms. The mean bond length averages each kind of bond's median. The formation energy is from the elements' crystals and molecules, whose runs had their own cutoff and k-meshes, with no correction. The electrons' responses are plain r²SCAN's. The spectrum is of independent electrons on a finer mesh, with the empty bands raised by HSE06's shift. Tauc's line is fitted where α is 100,000 to 400,000 per cm. The index is at 1550 nm, from that spectrum alone. The index leaves out the defects' absorption, below the Tauc gap or under 0.25 eV in r²SCAN. A nearly gapless cell's index can be a fifth from the others'.", "check_against_measurements": {"summary": "Against measurements on chalcogenide films and glasses, this method's mean error, and its root-mean-square error in a change, were: density 3% low and 4% (32 cases, and 1 with no value); Young's modulus 14% low and 20% (32 cases); index 7% high and 11% (18 cases); dielectric constant κ 4% high and 24% (8 cases, and 2 with no value); Tauc gap 22% low and 29% (27 cases). Over amorphous materials of all sorts, they were 1% high and 2% for 50 bond lengths, and 1% high and 13% for 53 coordination numbers. Between like materials the Tauc gap did no better than predicting no change. There were too few cases to judge dielectric constant κ. No formation energy or thermal conductivity was compared.", "properties": {"density": {"bar": "met", "least_change_taken_as_resolved": "10%"}, "Young's modulus": {"bar": "missed, with an error in a change of 20%, against a bar of 13% and 44% for predicting no change", "least_change_taken_as_resolved": "22%"}, "refractive index": {"bar": "missed, with an error in a change of 11%, against a bar of 3.5% and 22% for predicting no change", "least_change_taken_as_resolved": "13%"}, "mean bond length": {"bar": "missed, with an error in a change of 2.7% among films, against a bar of 2% and 22% for predicting no change", "least_change_taken_as_resolved": "4%"}, "mean coordination number": {"bar": "missed, with an error in a change of 13% (15% among films), against a bar of 10% and 69% for predicting no change", "least_change_taken_as_resolved": "17%"}}, "failed": {"Tauc gap, between like materials": "an error in a change of 29%, against a bar of 9% and 24% for predicting no change"}}, "atoms_in_the_cell": {"Ge": 35, "Se": 36, "Te": 29}, "density_g_per_cm3": 4.916, "youngs_modulus_gpa": 20.321, "mean_coordination": 2.7, "mean_bond_length_angstrom": 2.513, "formation_energy_ev_per_atom": -0.077, "bulk_modulus_gpa": 16.577, "shear_modulus_gpa": 7.842, "failures": [], "structure_from_the_learned_potential": {"cubic_cell_side_angstrom": 14.428, "positions_angstrom": {"Ge": [[2.137, 9.824, 12.584], [7.235, 6.433, 12.0], [5.667, 11.899, 3.481], [10.298, 12.644, 8.947], [5.032, 2.242, 1.393], [1.543, 10.431, 3.977], [4.905, 9.658, 6.267], [2.148, 13.71, 10.962], [11.942, 0.279, 0.96], [1.429, 2.515, 1.821], [12.619, 4.155, 6.407], [2.631, 3.84, 4.758], [10.428, 5.306, 4.277], [9.162, 12.488, 2.504], [1.44, 10.146, 9.921], [4.978, 14.153, 13.163], [7.923, 12.566, 6.227], [1.63, 2.493, 8.869], [6.293, 5.595, 1.304], [12.93, 4.274, 2.706], [11.875, 11.744, 13.648], [13.453, 4.829, 11.236], [4.872, 1.249, 9.71], [2.931, 7.789, 5.96], [0.944, 2.017, 5.177], [9.198, 4.427, 9.668], [3.959, 9.091, 1.99], [0.714, 10.189, 7.445], [8.492, 12.728, 13.605], [3.925, 7.062, 13.249], [6.462, 7.357, 8.738], [10.515, 2.192, 9.95], [11.195, 14.081, 7.119], [13.158, 10.885, 6.083], [7.829, 0.912, 11.338]], "Se": [[1.73, 7.308, 12.397], [10.076, 4.047, 6.244], [1.475, 4.693, 2.875], [7.638, 11.476, 0.987], [3.336, 5.388, 6.362], [12.631, 6.121, 4.582], [8.166, 11.752, 8.444], [12.705, 13.206, 5.565], [5.043, 1.838, 12.057], [2.125, 8.12, 3.594], [11.431, 12.236, 1.604], [3.052, 2.495, 0.118], [1.121, 0.796, 7.204], [3.85, 13.59, 9.311], [3.987, 6.213, 1.112], [1.623, 0.673, 3.309], [5.577, 12.492, 5.985], [0.435, 12.372, 10.167], [0.696, 7.878, 6.856], [7.082, 8.475, 6.794], [9.895, 11.25, 12.395], [4.1, 7.73, 9.154], [7.73, 8.246, 10.565], [2.926, 12.977, 13.115], [5.777, 9.421, 3.734], [6.799, 3.468, 0.372], [10.156, 14.244, 10.791], [13.073, 2.325, 4.618], [10.424, 3.838, 2.469], [13.612, 10.413, 3.762], [6.74, 12.952, 11.934], [5.665, 14.384, 1.013], [13.93, 2.531, 0.427], [3.911, 3.084, 8.609], [2.279, 11.335, 6.016], [8.944, 4.784, 12.039]], "Te": [[1.117, 1.624, 11.23], [7.198, 1.12, 8.763], [13.226, 6.453, 0.693], [6.781, 5.457, 3.85], [6.904, 4.768, 8.428], [7.523, 7.534, 14.41], [9.278, 11.016, 4.604], [9.016, 0.553, 5.872], [9.049, 0.64, 2.864], [0.823, 10.385, 0.458], [11.859, 2.941, 12.072], [12.967, 9.398, 13.706], [11.797, 10.536, 9.515], [10.351, 6.643, 14.273], [4.964, 2.77, 3.976], [0.501, 4.846, 13.575], [10.85, 8.434, 1.877], [0.54, 4.845, 9.076], [3.056, 11.881, 2.406], [12.263, 7.14, 10.846], [13.232, 13.834, 13.209], [11.216, 9.421, 7.076], [4.148, 10.315, 9.202], [9.387, 0.705, 14.306], [8.936, 7.43, 3.924], [4.729, 9.519, 13.211], [11.02, 6.018, 8.622], [4.946, 5.332, 11.649], [12.411, 1.632, 8.282]]}}, "structure_relaxed_by_dft": {"cubic_cell_side_angstrom": 14.532, "positions_angstrom": {"Ge": [[2.464, 10.635, 12.692], [7.343, 6.551, 12.273], [5.834, 11.908, 3.593], [10.424, 12.63, 8.91], [4.855, 2.11, 1.496], [1.696, 10.613, 3.985], [4.834, 9.613, 6.411], [2.192, 13.816, 10.969], [11.966, 0.306, 1.046], [1.205, 2.508, 1.82], [12.473, 4.309, 6.445], [2.545, 3.73, 4.774], [10.357, 5.4, 4.149], [9.311, 12.443, 2.516], [1.364, 10.114, 9.969], [5.196, 14.157, 13.247], [7.931, 12.57, 6.285], [1.638, 2.474, 8.948], [6.231, 5.554, 1.444], [12.996, 4.463, 2.633], [12.031, 11.772, 13.794], [13.602, 4.906, 11.211], [5.038, 1.205, 9.904], [2.935, 7.756, 5.964], [0.765, 2.023, 5.236], [9.361, 4.776, 9.724], [4.037, 9.158, 2.029], [0.757, 10.344, 7.467], [8.523, 12.627, 13.674], [3.899, 7.171, 13.385], [6.478, 7.427, 8.995], [10.321, 2.513, 9.941], [11.245, 14.16, 7.128], [13.357, 11.085, 6.045], [8.615, 0.998, 10.966]], "Se": [[1.695, 7.325, 12.486], [9.96, 4.179, 6.142], [1.441, 4.675, 2.906], [7.747, 11.433, 1.048], [3.259, 5.321, 6.37], [12.547, 6.251, 4.586], [8.279, 11.726, 8.461], [12.779, 13.369, 5.521], [5.175, 1.762, 12.239], [2.178, 8.238, 3.609], [11.599, 12.279, 1.666], [2.909, 2.405, 0.185], [1.026, 0.814, 7.285], [3.996, 13.642, 9.45], [3.939, 6.354, 1.153], [1.301, 0.652, 3.315], [5.579, 12.482, 6.093], [0.484, 12.434, 10.234], [0.734, 7.983, 6.886], [6.971, 8.524, 6.982], [10.017, 10.995, 12.787], [4.103, 7.661, 9.389], [7.745, 8.387, 10.782], [2.943, 13.176, 13.215], [5.736, 9.407, 3.899], [6.636, 3.382, 0.531], [10.499, 13.88, 10.858], [13.038, 2.499, 4.634], [10.573, 3.898, 2.335], [13.874, 10.677, 3.739], [6.715, 12.699, 12.109], [5.647, 14.392, 1.045], [13.81, 2.738, 0.506], [3.958, 2.987, 8.749], [2.381, 11.475, 6.055], [9.117, 4.99, 12.125]], "Te": [[1.087, 1.578, 11.3], [7.242, 1.154, 8.632], [13.439, 6.813, 0.854], [6.6, 5.557, 4.009], [6.957, 4.868, 8.697], [7.68, 7.457, 0.223], [9.179, 10.971, 4.617], [9.022, 0.423, 5.861], [8.984, 0.473, 2.844], [1.022, 10.521, 0.404], [12.0, 3.007, 11.961], [13.459, 9.681, 13.348], [12.009, 10.59, 9.376], [10.71, 6.836, 14.489], [4.767, 2.383, 4.093], [0.632, 5.083, 13.435], [11.32, 8.556, 2.009], [0.578, 4.863, 9.056], [3.255, 12.045, 2.431], [12.419, 7.233, 10.839], [13.304, 13.971, 13.437], [11.501, 9.473, 6.926], [4.127, 10.226, 9.242], [9.336, 0.513, 14.409], [8.718, 7.365, 3.707], [4.882, 9.594, 13.341], [11.04, 6.438, 8.588], [5.059, 5.387, 11.909], [12.21, 1.773, 8.254]]}}, "run_times": ["melt and quench on a learned NEP in LAMMPS, and an anneal on PET-MAD-S 1.6, 6 runs (100 atoms): 674 to 1,076 s each on 4 vCPUs (AMD EPYC, Intel Xeon).", "r²SCAN+rVV10 relaxation in VASP, 6 runs (100 atoms): 436 to 946 s each on 16 vCPUs (AMD EPYC, Intel Xeon).", "r²SCAN response to a field in VASP, 3 runs (100 atoms): 1,238 to 3,422 s each on 16 vCPUs (AMD EPYC, Intel Xeon).", "r²SCAN+rVV10 force constants in VASP, 3 runs (100 atoms): 464 to 734 s each on 16 vCPUs (AMD EPYC, Intel Xeon).", "r²SCAN+rVV10 elastic constants in VASP, 6 runs (100 atoms): 680 to 1,447 s each on 16 vCPUs (AMD EPYC, Intel Xeon).", "HSE06 levels in VASP, 4 runs (100 atoms): 165 to 231 s each on 16 vCPUs (AMD EPYC, Intel Xeon).", "r²SCAN optical spectrum in VASP, 4 runs (100 atoms): 455 to 896 s each on 16 vCPUs (AMD EPYC).", "r²SCAN response to a field in VASP, with no result: 73 s on 16 vCPUs (Intel Xeon)."]}